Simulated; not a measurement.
{"formula": "Nb2VPd", "space_group": "P4/mmm", "property": "relaxed structure and formation energy", "method": {"name": "r²SCAN", "program": "dft", "known_error": "On alloys and other crystals with few anions or none in our tests, it missed measured formation enthalpies by 0.05 eV per atom and volumes by 1.5% on average. Its competing phases and elements may have used any of our builds. Put on one zero, their energies agreed within 0.13 meV per atom in nine of ten, but about one magnetic run in fifty ended in another state."}, "notes": ["A learned potential took the relaxation's first steps, and DFT finished it. No distortion of lower symmetry was looked for, except any that an order of spins or orbitals brings, so the crystal may be unstable against one.", "The hull is built from a list of measured and predicted phases of these elements, in the same method. Most of those were relaxed by a learned potential and then loosely by DFT, which in a few left the potential's cell as it was.", "In our tests the cohesive energies of 22 transition metals missed by 0.4 eV per atom on average, and a compound carries its elements' errors in proportion.", "The states at the Fermi level are averaged over about 0.1 eV.", "The formation energy is relative to bcc Nb, bcc V and fcc Pd (ferromagnetic in r²SCAN, unlike the real metal; the moments lower that metal by about 10 meV per Pd atom).", "Our list of phases has no other structure of this formula, so none was compared."], "structure": {"cell": {"a": 3.172, "c": 6.397}, "sites": [["Nb", "2g", 0, 0, 0.2309], ["V", "1c", 0.5, 0.5, 0], ["Pd", "1d", 0.5, 0.5, 0.5]], "relaxed_in": "r²SCAN", "before_relaxation": {"source": "a calculated one from the Alexandria database", "space_group": "P4/mmm", "cell": {"a": 3.186, "c": 6.468}, "sites": [["Nb", "2g", 0, 0, 0.229], ["V", "1c", 0.5, 0.5, 0], ["Pd", "1d", 0.5, 0.5, 0.5]]}}, "values": {"formation_energy_eV_per_atom": -0.117, "energy_above_hull_meV_per_atom": 83, "cohesive_energy_eV_per_atom": 5.53, "band_gap_eV": 0.0, "states_at_fermi_level_per_eV_per_atom": 1.05, "unenhanced_sommerfeld_coefficient_mJ_per_K2_per_mol_of_atoms": 2.48, "density_g_per_cm3": 8.85, "volume_Å3_per_atom": 16.09, "magnetic_order": "none", "dimensions_of_bonding": 3, "is_polar": false, "nearest_neighbours_Å": {"Nb–V": 2.69, "Nb–Pd": 2.83}, "neighbours": {"Nb": "4 V at 2.69 Å, 4 Pd at 2.83 Å and 6 Nb (1 at 2.95, 4 at 3.17 and 1 at 3.44 Å)", "V": "8 Nb at 2.69 Å, 4 V at 3.17 Å and 2 Pd at 3.20 Å", "Pd": "8 Nb at 2.83 Å, 4 Pd at 3.17 Å and 2 V at 3.20 Å"}, "lowest_mixture_of_other_formulas": [{"formula": "Nb2Pd", "space_group": "Fmmm", "share_of_atoms": 0.5, "formation_energy_eV_per_atom": -0.244, "structure_is_from": "the Materials Project"}, {"formula": "NbV2", "space_group": "P6_3/mmc", "share_of_atoms": 0.375, "formation_energy_eV_per_atom": -0.063, "structure_is_by_analogy": true}, {"formula": "NbPd2", "space_group": "Immm", "share_of_atoms": 0.125, "formation_energy_eV_per_atom": -0.436, "structure_is_from": "the Materials Project"}], "energy_above_that_mixture_meV_per_atom": 83}, "notes_on_the_results": {"notes": ["No lower state came from starting with parallel or opposed spins. The first, coarse run had moments, which died in the relaxation."]}, "run_times": {"relaxation_and_ground_state": ["The learned potential PET-OMat, first guess at the structure, which DFT may not use (4 atoms): 10 s on 4 vCPUs (Intel Xeon).", "r²SCAN single point, 16 runs: from 5 s (4 atoms, 486 k-points, light settings) to 17 s (8 atoms, 256 k-points, spin-polarised, light settings) on 4 vCPUs, summing to 2.4 min.", "r²SCAN relaxation, 2 runs (4 atoms, 576 k-points, spin-polarised, 7 steps): 20 to 25 s each on 4 vCPUs (AMD EPYC).", "r²SCAN relaxation (4 atoms, 3,150 k-points, 5 steps): 11 s on 16 vCPUs (AMD EPYC).", "r²SCAN single point with band energies (4 atoms, 648 k-points, bands at 306 k-points): 8 s on 4 vCPUs (AMD EPYC).", "Together these used 17 vCPU-minutes."]}}